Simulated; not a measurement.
{"formula": "CsKMn2Br6", "space_group": "C2/c", "property": "orbital make-up of the electronic states", "method": {"name": "r²SCAN+U+rVV10 (U = 1.7 eV on Mn), with Löwdin's projections of the states", "program": "our DFT code", "known_error": "In our tests on eleven compounds of Cr to Ni, VASP's U, which acts on other orbitals than our DFT code's, gave the d states 1 to 9 points more of the valence edge, in one made the lowest empty state another band's, and moved the d states' centre up by up to 0.4 eV and the anion's p down by up to 0.6 in the five where those were compared, while another choice of orbitals often changes a share by 10 to 60% of itself."}, "notes": ["Our DFT code projects the states on free atoms' orbitals, made orthogonal by Löwdin's method, and our own script averages over energy, so counts and shares are approximate.", "A shell's centre is the mean energy of the middle 80% of its filled states, over all its element's atoms, and its marks are the means around their 10% and 90% points. Its count includes its share of the bonds, so a formally empty shell has one too.", "Energies are from the valence-band top, and states are counted down to −12 eV, or −17 for Cs 5p, K 3p and Br 4p. A shell may have gaps between its marks, so its centre is a mean and needn't be a level. Weight in a distant band can pull a mark far out, and the centre too.", "The U lowers the filled states of the shell that it acts on and raises the empty ones, so these figures depend on its size.", "The shares of the highest filled and the lowest empty state are means over any states that are degenerate with them. Those within 0.3 eV can differ, since a flatter band nearby can outweigh that state.", "The empty d shell of Cs isn't projected on, so the other atoms' shares take in part of that weight.", "These states are calculated without spin–orbit coupling, which would split Br 4p and Cs 5p.", "The remaining notes are on the crystal's structure and ground state.", "In our tests on five chlorides and bromides, the gap in r²SCAN with a U was up to 1.5 eV too narrow.", "r²SCAN+U+rVV10 can choose the wrong magnetic order, or give one to a crystal that really has none."], "caution": "Some of these results are doubtful; see the notes after them.", "structure": {"cell": {"a": 14.931, "b": 13.042, "c": 7.756, "beta": 105.31}, "sites": [["Cs", "4e", 0, 0.1856, 0.25], ["K", "4e", 0, 0.6102, 0.25], ["Mn", "8f", 0.2169, 0.0903, 0.7514], ["Br", "8f", 0.1123, 0.4178, 0.1581], ["Br", "8f", 0.1376, 0.0337, -0.005], ["Br", "8f", 0.1649, 0.2663, 0.6612]], "relaxed_in": "r²SCAN+U+rVV10 (U = 1.7 eV on Mn)", "starting_structure": "a calculated one from the Alexandria database"}, "values": {"filled_shells": {"Cs 5p": {"electrons_per_atom": 6.0, "centre_eV": -6.58, "lower_mark_eV": -6.6, "upper_mark_eV": -6.5}, "K 3p": {"electrons_per_atom": 6.0, "centre_eV": -11.61, "lower_mark_eV": -11.7, "upper_mark_eV": -11.5}, "Mn 3d": {"electrons_per_atom": 5.2, "centre_eV": -2.73, "lower_mark_eV": -3.5, "upper_mark_eV": -0.5}, "Br 4p": {"electrons_per_atom": 5.7, "centre_eV": -1.26, "lower_mark_eV": -3.0, "upper_mark_eV": -0.2}}, "shares_within_0.3_eV_of_the_valence_band_top_percent": {"Br 4p": 84, "Mn 3d": 14, "the rest": 2}, "shares_within_0.3_eV_of_the_conduction_band_bottom_percent": {"Mn 3d": 47, "Br 4p": 5, "the rest": 47}, "shares_of_the_highest_filled_state_percent": {"Br 4p": 80, "Mn 3d": 18, "the rest": 2}, "shares_of_the_lowest_empty_state_percent": {"Mn 3d": 6, "Br 4p": 5, "the rest": 89}}, "ground_state": {"method": "r²SCAN+U+rVV10", "program": "our DFT code", "energy_above_hull_meV_per_atom": 88, "magnetic_order": "antiferromagnetic"}, "notes_on_the_results": {"notes": ["The highest energy at which Cs 5p holds most of the states is −6.48 eV, and the next band begins 2.75 eV above that. The highest energy at which K 3p holds most of the states is −11.53 eV, and the next band begins 4.90 eV above that.", "The rest of the states lies in shells that aren't named, such as most elements' outer s, or in no orbital, as between the atoms. At the conduction-band bottom it is so large that the named shells are a poor description. Most metals' empty p shells aren't projected on, so their neighbours' counts and shares take in part of that weight."]}, "run_times": {"this_property": ["Our DFT code, r²SCAN+U+rVV10 single point with density of states (20 atoms, 36 k-points, 288-point k-mesh for the density of states, spin-polarised): 7.9 min on 16 vCPUs (Intel Xeon)."]}}